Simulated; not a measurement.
{"formula": "MoFeIr2", "space_group": "I4/mmm", "property": "magnetocrystalline anisotropy and orbital moments", "method": {"name": "r²SCAN with spin–orbit coupling, in the projected form, by second variation, summed by tetrahedra", "program": "dft", "known_error": "On 20 ferromagnetic metals in our tests, given their measured structures and orders, it had the measured easy direction for 16 and the anisotropy constant within a factor of two for 10, but another order can reverse its sign. r²SCAN has no unique form for spins that can tilt. On 60 random magnets with small cells, in the DFT code but with smearing, older PAW data and coarser k-meshes, the spin–orbit part in its multicollinear form, which we trust less, differed from the projected form's by a median of 21%, and had the other sign for 6. In the projected form, second variation came within 10% of self-consistent runs for 56 of the 58 of those that had both."}, "notes": ["The anisotropy is for 0 K, and includes the dipolar energy. We haven't tested the orbital moments against measurements.", "The remaining notes are on the crystal's structure and ground state.", "r²SCAN puts the magnetic metals Cr, Fe and Co too low in energy beside many of their compounds, so one that has been made can seem unstable, most of all where that element is among its competing phases.", "r²SCAN can give a metal moments that are too large, or that the real one lacks, and can choose the wrong order."], "caution": "Some of these results are doubtful; see the notes after them.", "values": {"anisotropy_constant_MJ_per_m3": -0.43, "anisotropy_energy_meV_per_magnetic_atom": -0.15, "easy_plane_at_right_angles_to": "c", "direction_is_clear_of_the_k_point_error": true, "field_that_turns_it_out_of_the_plane_T": 2.0, "spin_magnetisation_T": 0.55, "orbital_moments_μB": {"spins along c": {"Mo": 0.033, "Fe": 0.061, "Ir": 0.004}, "spins along a": {"Mo": 0.001, "Fe": 0.071, "Ir": 0.011}}}, "structure": {"cell": {"a": 3.868, "c": 7.5}, "sites": [["Mo", "2a", 0, 0, 0], ["Fe", "2b", 0, 0, 0.5], ["Ir", "4d", 0, 0.5, 0.25]], "relaxed_in": "r²SCAN", "starting_structure": "a calculated one from the Alexandria database"}, "ground_state": {"method": "r²SCAN", "program": "dft", "energy_above_hull_meV_per_atom": 57, "magnetic_order": "ferromagnetic"}, "notes_on_the_results": {"notes": ["Spin–orbit coupling is added to the collinear state by second variation. In r²SCAN the spin moments within atomic spheres are Mo −0.33, Fe 2.96, Ir 0.09 μB. The magnetic atoms are taken to be those of Fe.", "The spins lie in the plane at right angles to c. Along c they cost 0.151 meV per magnetic atom more, so K = −0.43 MJ/m³, to within about 0.13 from the k-points and how they are summed.", "In meV per magnetic atom, the energy along a less that along c is made of −0.083 from spin–orbit coupling in second variation with smearing, −0.076 from removing the smearing and +0.008 from the dipolar fields between the atoms (without a sample's shape). Half the change in each element's spin–orbit energy is Mo +0.187, Fe −0.113, Ir −0.319. That splits what two elements cause together equally between them, and would add up to the first part if second order were exact. Here the shares add up to −0.244, which is far from it, so they are at best a rough guide to which element causes the anisotropy.", "Orbital moments are means over a site's atoms, projected on orthogonalised (Löwdin) atomic orbitals, in second variation, and positive where parallel to the atom's spin.", "As a magnet it has no easy axis, and so no magnetic hardness.", "The elements' parts add up to far more than the first part, as second order isn't enough, so second variation may be far off a self-consistent result.", "The dipolar part is summed over the spin density of the run without spin–orbit coupling. It leaves out each atom's field on itself, taking an atom to be all the points that lie nearest to it.", "In its projected form, r²SCAN sees the spin density only along the direction that is being tested, so a tilt of the spins away from that direction has no exchange field.", "By the DFT code's own check, second variation's spin–orbit part may be off even in sign, through terms of higher order in the coupling or too coarse a k-mesh.", "The finest k-mesh has 23,328 points. The directions' energies are summed on it by tetrahedra, which have no smearing but converge more slowly with the k-mesh. The density, the spin and orbital moments and the elements' shares have a Gaussian smearing of 0.1 eV. The PAW data and the cutoff, of 627 eV, are the defaults of the DFT code."]}, "run_times": {"this_property": ["r²SCAN single point (4 atoms, 864 k-points, spin-polarised): 20 s on 4 vCPUs (Intel Xeon).", "NumPy and SciPy, dipolar sum over the spin density: 2 s on 4 vCPUs (Intel Xeon).", "r²SCAN single point with force-theorem magnetic anisotropy, continued from the converged state, 2 runs (4 atoms, 864 k-points, spin-polarised): 2.9 min (6,912-point k-mesh for the non-self-consistent bands) and 5.9 min (23,328-point k-mesh for the non-self-consistent bands) on 4 vCPUs (Intel Xeon).", "Together these used 36 vCPU-minutes."]}}